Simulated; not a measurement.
{"formula": "Na3ScF6", "space_group": "P2_1/c", "property": "point defect", "of": {"defect": "Na on Sc's site"}, "method": {"name": "r²SCAN supercell at one k-point, searched from several starting structures in PBEsol, corrected for its size, and set against HSE06's band edges", "program": "VASP 6.6.1, with our DFT code for the band edges and the permittivity, and pydefect 0.10.1 for the correction"}, "notes": ["Charges from +2 to −2 were calculated, in a supercell of 80 atoms whose images lie 11.1 Å apart. There, at one mean-value k-point, away from Γ, VASP relaxed 17 defect structures with PBEsol, and then, with r²SCAN, the best at each charge that the defect held. A relaxation stops, often at its first step in the second functional, once it is predicted to gain under 4 meV more in the first or 8 meV in the second, and that gain is counted. One that runs out of steps may have up to 50 meV left. The size correction (after Kumagai and Oba) uses a static permittivity of 7 to 67 by axis.", "Each charge's spin was chosen at a k-point that splits degenerate levels, and in PBEsol unless another came close there, so a higher one may be the true one. Only the nearest neighbours are listed, so longer bonds may be left out.", "The remaining notes are on the crystal's structure and ground state.", "The gap of a halide in r²SCAN is typically 25 to 35% too narrow, by our tests."], "caution": "Some of these results are doubtful; see the notes after them.", "values": {"stable_charges": null, "transition_levels": null, "formation_energy_with_fermi_level_at_valence_band_top_eV": null, "formation_energy_with_fermi_level_in_mid_gap_eV": null}, "structure": {"cell": {"a": 5.536, "b": 5.792, "c": 9.666, "beta": 123.73}, "sites": [["Na", "2a", 0, 0, 0], ["Na", "4e", 0.221, 0.0596, 0.7399], ["Sc", "2d", 0.5, 0, 0.5], ["F", "4e", 0.1474, 0.1792, 0.4455], ["F", "4e", 0.2483, 0.7137, 0.4198], ["F", "4e", 0.3966, 0.0682, 0.2681]], "relaxed_in": "r²SCAN", "starting_structure": "a measured one from the Crystallography Open Database"}, "ground_state": {"method": "r²SCAN", "program": "our DFT code", "energy_above_hull_meV_per_atom": 0, "magnetic_order": "none"}, "notes_on_the_results": {"notes": ["The band edges are HSE06's, by our DFT code, 9.3 eV apart. Aligned by the mean electrostatic potential, HSE06's valence-band top lies 1.05 eV below r²SCAN's, and its conduction-band bottom 0.29 eV above r²SCAN's, whose gap is 7.99 eV with the supercell's settings. Unless it is said below, a deep level stays put while those edges move, so its depth changes by that edge's shift.", "The defect's levels aren't settled, since at a charge of +2, +1 and 0 a run didn't finish or didn't settle.", "The study goes on without counting those runs of the defect, so none of the numbers below is settled. That leaves no calculated state at a charge of +1, though one there may be stable. It may lie far lower, so any formation energy below may be far too high, and any charge beyond those that were calculated is a guess. As the Fermi level rises through the gap, the defect's charge goes from 0 to −1, then −2. (0/−1) isn't settled: it comes out 0.16 eV above the valence-band top and 9.17 eV below the conduction-band bottom, but would move towards the trapped hole's level by as much as that one is too deep. The crossing (0/−2) doesn't depend on that, and lies 2.26 eV above the valence-band top. (−1/−2) lies 4.36 eV above the valence-band top and 4.97 eV below the conduction-band bottom: its hole traps itself on a pair of F that were 3.02 Å apart. That comes from the closed shell's own orbital, counted from the band edge, which avoids the self-interaction that spreads such a carrier. This level moves with that edge, so HSE06's shift is no part of its depth.", "At a charge of −2, it has 6 F at 2.18 to 2.23 Å, where Sc had 6 F at 2.02 Å. At a charge of 0, with two unpaired electrons and 83% of the atoms' spin on six F, it has 6 F at 2.16 to 2.22 Å, where Sc had 6 F at 2.02 Å. At a charge of −1 the defect has the trapped hole. It is shared by two F, which close from 3.02 to 2.02 Å and hold 50% of its orbital each.", "Formation energy, not settled: −0.98 eV with the Fermi level in mid-gap (3.83 eV at the valence-band top and −10.31 eV at the conduction-band bottom), under the conditions of growth that favour the defect most, with chemical potentials, counted from the elements at 0 K, of −4.81 eV for Na and −14.21 eV for Sc, in equilibrium with F₂ gas at 1000 K and 1 bar and solid NaF from the Materials Project. Under the conditions that favour it least, it costs 9.67 eV more. Where the energy is below zero, the defect would form until it had moved the Fermi level.", "At a charge of −1 the defect can capture an electron from the conduction-band bottom, which frees 4.97 eV. Its luminescence isn't settled, since its levels aren't, so these numbers are only for information. The atoms then move, by 7.1 amu^½ Å in mass-weighted distance, and give 2.82 eV to phonons, so the emission peaks at 2.15 eV. Of that relaxation, 0.68 eV is the correction for the cell's size, mostly for the ions' polarisation beyond it. The motion and its forces are only those within the cell. By the forces that set off that motion, the phonons' mean energy is 50 meV, and so the Huang–Rhys factor is 56. That makes the band 0.88 eV wide at half its height in the cold, and 1.02 eV at 300 K. The two states' parabolas cross 0.41 eV up, which is the classical barrier to capture without light. Any error in HSE06's gap passes into these energies.", "At a charge of +2, +1 and 0 at least one starting structure didn't settle, or rearranged the whole cell, and is left out."], "on_the_method": {"known_error": "This sort of defect wasn't checked systematically, but donors' levels deeper than 0.1 eV were 0.4 eV from measured ones on average, and anion vacancies' 0.6 eV; formation energies were 0.5 eV off for Schottky and Frenkel pairs, nearly all in halides, and a like calculation of neutral oxygen vacancies was 0.8 eV off."}}, "run_times": {"this_property": ["Our DFT code, r²SCAN single point (20 atoms, 36 k-points): 8 s on 4 vCPUs (AMD EPYC).", "Our DFT code, HSE06 single point with band energies (20 atoms, 24 k-points, bands at 8 k-points): 95 s on 16 vCPUs (AMD EPYC).", "Our DFT code, r²SCAN single point with band energies (20 atoms, 72 k-points, bands at 4 k-points): 17 s on 4 vCPUs (AMD EPYC).", "Our DFT code, r²SCAN DFPT Γ-point phonons, permittivity and Born charges with their ground state (20 atoms, 36 k-points, further k-points of its own for the field's response): 33 s on 16 vCPUs (AMD EPYC).", "pydefect, finite-size charge corrections, 20 runs: 2 to 4 s each on 4 vCPUs, summing to 53 s.", "Its runs, timed or not, include those on the perfect crystal, and any on an element, but not those behind its hull of competing phases."]}}